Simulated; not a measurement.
{"material": "amorphous Mg₀.₅Si₀.₅O₀.₉₁N₀.₃₉ on GaN", "family": "amorphous insulators on GaN and silicon carbide", "design": {"channel": "GaN", "host": "Mg", "guest": "Si", "share": 0.5, "nitrogen": 0.3}, "what": "one periodic stack of amorphous Mg₀.₅Si₀.₅O₀.₉₁N₀.₃₉ and GaN(0001), with two interfaces", "formula": "Ga120Mg30H18N146O60Si30", "method": "Quenched from the melt with the learned potential PET-MAD, and partly relaxed in r²SCAN with the channel's inner planes held. The barriers use this stack's line-up, HSE06 edges for the channel, and dielectric-dependent PBE0 edges for the vibrating glass. The channel is two mirrored halves, whose backs are capped with hydrogen and face each other across a gap.", "check_against_measurements": {"summary": "Barriers for holes were compared with 18 photoemission values from three groups, mostly of simple oxides on GaN. A change of insulator within one group's values was 0.63 eV off, against 1.03 eV for predicting no change, but among the metal oxides alone it was hardly better than predicting no change. Barriers for electrons failed the same check (1.6 eV off, no better than no change), and oxynitrides, the interface's own dipole and the other properties are unchecked.", "properties": {"barrier for holes": {"bar": "missed, with an error in a change of 0.63 eV, where 0.5 was allowed and predicting no change gives 1.03", "least_change_taken_as_resolved": "0.65 eV"}}, "failed": {"barrier for electrons": "an error in a change of 1.63 eV, against a bar of 0.50 and 1.60 for predicting no change"}}, "known_limit": "Against 12 measured cases on GaN and SiC, ten of this method's conduction edges were within about 0.8 eV, as often high as low. MgO's was about 3 eV too low, and that of an oxide of Al and Ti 1.5 eV too high. So a change in the barrier for electrons between insulators was no better than predicting none.", "caveats": ["By our own rule, a cell is partly crystallised if its cations' strongest Bragg peak is over half a perfect crystal's. Glassy ones have 0.15 to 0.4 of it, and some lie between.", "The hybrid's gaps of these glasses can miss those of real films by about 2 eV either way. Silica's is 9.9 eV against a measured 8.9 (Afanas'ev and Stesmans, 2000), and MgO's barriers on GaN are 2.3 eV for holes and 0.1 for electrons, against a measured 1.2 and 2.8 (Supardan and colleagues, 2019)."], "why_null": "On GaN, this method put the conduction edge about 3 eV too low for MgO, and 1.5 eV too high for an oxide of Al and Ti, so it gives no barrier for electrons for insulators like those.", "against_photoemission": "This very pair wasn't compared. In the check's MgO on GaN, the insulator's conduction edge over the channel's valence edge is 2.91 eV below one group's measured value, and the barrier for holes is 1.12 eV above one group's measured value. In the check's SiO₂ on GaN, the barrier for holes is within 0.1 eV of the median of 2 series of measurements (whose values span 1.2 eV). Nitrogen moves the valence edge, and this design may miss by another amount.", "quench_ps": 13.8, "partly_crystallised": false, "strongest_bragg_peak_of_the_cations": 0.14, "barriers_ev": {"electrons": null, "holes": 0.629}, "r2scan_gap_at_one_k_point_ev": 1.058, "largest_force_left_ev_angstrom": 0.136, "structure_from_learned_potential": {"lattice_angstrom": [[9.567, 5.524, 0.0], [-9.567, 5.524, 0.0], [0.0, 0.0, 48.325]], "sites_fractional": [["Ga", 0.0044, 0.508, 0.5825], ["Ga", 0.168, 0.8362, 0.5801], ["Ga", 0.9987, 0.9951, 0.5796], ["Ga", 0.1715, 0.3428, 0.5813], ["Ga", 0.3328, 0.6684, 0.5828], ["Ga", 0.3375, 0.1721, 0.5744], ["Ga", 0.4998, 0.5065, 0.5853], ["Ga", 0.6643, 0.8334, 0.5782], ["Ga", 0.5068, 0.0053, 0.5795], ["Ga", 0.6735, 0.3279, 0.5823], ["Ga", 0.8286, 0.6566, 0.5798], ["Ga", 0.8448, 0.1725, 0.5794], ["N", 0.1695, 0.6723, 0.5676], ["N", 0.3368, 0.0038, 0.5674], ["N", 0.1667, 0.1683, 0.569], ["N", 0.3373, 0.5041, 0.5671], ["N", 0.4971, 0.8353, 0.5669], ["N", 0.507, 0.3383, 0.5697], ["N", 0.6669, 0.6654, 0.5675], ["N", 0.8365, 0.9995, 0.5664], ["N", 0.6732, 0.1659, 0.5665], ["N", 0.8334, 0.4953, 0.5667], ["N", 0.9977, 0.8281, 0.5674], ["N", 0.0077, 0.3437, 0.5669], ["Ga", 0.167, 0.6661, 0.5273], ["Ga", 0.3337, 0.9988, 0.5261], ["Ga", 0.1651, 0.1676, 0.5265], ["Ga", 0.3346, 0.5013, 0.5275], ["Ga", 0.4985, 0.8325, 0.5268], ["Ga", 0.504, 0.3375, 0.5273], ["Ga", 0.6662, 0.6656, 0.5272], ["Ga", 0.8333, 0.9999, 0.5264], ["Ga", 0.6679, 0.1671, 0.5265], ["Ga", 0.8341, 0.4991, 0.5269], ["Ga", 0.9991, 0.8316, 0.5267], ["Ga", 0.0014, 0.3358, 0.527], ["N", 0.0, 0.5, 0.5136], ["N", 0.1667, 0.8333, 0.5136], ["N", 0.0, 0.0, 0.5136], ["N", 0.1667, 0.3333, 0.5136], ["N", 0.3333, 0.6667, 0.5136], ["N", 0.3333, 0.1667, 0.5136], ["N", 0.5, 0.5, 0.5136], ["N", 0.6667, 0.8333, 0.5136], ["N", 0.5, 0.0, 0.5136], ["N", 0.6667, 0.3333, 0.5136], ["N", 0.8333, 0.6667, 0.5136], ["N", 0.8333, 0.1667, 0.5136], ["Ga", 0.0, 0.5, 0.4731], ["Ga", 0.1667, 0.8333, 0.4731], ["Ga", 0.0, 0.0, 0.4731], ["Ga", 0.1667, 0.3333, 0.4731], ["Ga", 0.3333, 0.6667, 0.4731], ["Ga", 0.3333, 0.1667, 0.4731], ["Ga", 0.5, 0.5, 0.4731], ["Ga", 0.6667, 0.8333, 0.4731], ["Ga", 0.5, 0.0, 0.4731], ["Ga", 0.6667, 0.3333, 0.4731], ["Ga", 0.8333, 0.6667, 0.4731], ["Ga", 0.8333, 0.1667, 0.4731], ["N", 0.1667, 0.6667, 0.4599], ["N", 0.3333, 1.0, 0.4599], ["N", 0.1667, 0.1667, 0.4599], ["N", 0.3333, 0.5, 0.4599], ["N", 0.5, 0.8333, 0.4599], ["N", 0.5, 0.3333, 0.4599], ["N", 0.6667, 0.6667, 0.4599], ["N", 0.8333, 1.0, 0.4599], ["N", 0.6667, 0.1667, 0.4599], ["N", 0.8333, 0.5, 0.4599], ["N", 0.0, 0.8333, 0.4599], ["N", 1.0, 0.3333, 0.4599], ["Ga", 0.1667, 0.6667, 0.4194], ["Ga", 0.3333, 1.0, 0.4194], ["Ga", 0.1667, 0.1667, 0.4194], ["Ga", 0.3333, 0.5, 0.4194], ["Ga", 0.5, 0.8333, 0.4194], ["Ga", 0.5, 0.3333, 0.4194], ["Ga", 0.6667, 0.6667, 0.4194], ["Ga", 0.8333, 1.0, 0.4194], ["Ga", 0.6667, 0.1667, 0.4194], ["Ga", 0.8333, 0.5, 0.4194], ["Ga", 0.0, 0.8333, 0.4194], ["Ga", 1.0, 0.3333, 0.4194], ["N", 0.0, 0.5, 0.4061], ["N", 0.1667, 0.8333, 0.4061], ["N", 0.0, 0.0, 0.4061], ["N", 0.1667, 0.3333, 0.4061], ["N", 0.3333, 0.6667, 0.4061], ["N", 0.3333, 0.1667, 0.4061], ["N", 0.5, 0.5, 0.4061], ["N", 0.6667, 0.8333, 0.4061], ["N", 0.5, 0.0, 0.4061], ["N", 0.6667, 0.3333, 0.4061], ["N", 0.8333, 0.6667, 0.4061], ["N", 0.8333, 0.1667, 0.4061], ["Ga", 0.0, 0.5, 0.3656], ["Ga", 0.1667, 0.8333, 0.3656], ["Ga", 0.0, 0.0, 0.3656], ["Ga", 0.1667, 0.3333, 0.3656], ["Ga", 0.3333, 0.6667, 0.3656], ["Ga", 0.3333, 0.1667, 0.3656], ["Ga", 0.5, 0.5, 0.3656], ["Ga", 0.6667, 0.8333, 0.3656], ["Ga", 0.5, 0.0, 0.3656], ["Ga", 0.6667, 0.3333, 0.3656], ["Ga", 0.8333, 0.6667, 0.3656], ["Ga", 0.8333, 0.1667, 0.3656], ["N", 0.1667, 0.6667, 0.3524], ["N", 0.3333, 1.0, 0.3524], ["N", 0.1667, 0.1667, 0.3524], ["N", 0.3333, 0.5, 0.3524], ["N", 0.5, 0.8333, 0.3524], ["N", 0.5, 0.3333, 0.3524], ["N", 0.6667, 0.6667, 0.3524], ["N", 0.8333, 1.0, 0.3524], ["N", 0.6667, 0.1667, 0.3524], ["N", 0.8333, 0.5, 0.3524], ["N", 0.0, 0.8333, 0.3524], ["N", 1.0, 0.3333, 0.3524], ["H", 0.3333, 1.0, 0.3313], ["H", 0.1667, 0.1667, 0.3313], ["H", 0.3333, 0.5, 0.3313], ["H", 0.5, 0.8333, 0.3313], ["H", 0.6667, 0.6667, 0.3313], ["H", 0.6667, 0.1667, 0.3313], ["H", 0.8333, 0.5, 0.3313], ["H", 0.0, 0.8333, 0.3313], ["H", 1.0, 0.3333, 0.3313], ["Ga", 0.0005, 0.5071, 0.0011], ["Ga", 0.1707, 0.8449, 0.9987], ["Ga", 0.9967, 0.0121, 0.9986], ["Ga", 0.1641, 0.3362, 0.9987], ["Ga", 0.3291, 0.6658, 0.9995], ["Ga", 0.33, 0.1683, 0.999], ["Ga", 0.5019, 0.5034, 0.0007], ["Ga", 0.6643, 0.837, 0.0074], ["Ga", 0.4946, 0.9909, 0.0014], ["Ga", 0.6662, 0.3408, 0.9967], ["Ga", 0.8377, 0.6739, 0.0025], ["Ga", 0.8294, 0.1847, 0.9993], ["N", 0.1677, 0.6746, 0.0132], ["N", 0.3359, 0.0056, 0.0138], ["N", 0.164, 0.1716, 0.0128], ["N", 0.3325, 0.5011, 0.0122], ["N", 0.4932, 0.825, 0.0156], ["N", 0.4987, 0.3342, 0.0124], ["N", 0.6693, 0.6725, 0.0148], ["N", 0.8288, 0.0104, 0.0125], ["N", 0.6584, 0.1698, 0.0121], ["N", 0.8321, 0.5022, 0.0137], ["N", 0.0017, 0.8464, 0.0125], ["N", 0.0001, 0.3401, 0.0142], ["Ga", 0.1669, 0.6681, 0.0535], ["Ga", 0.3333, 0.0009, 0.0537], ["Ga", 0.1669, 0.1678, 0.0533], ["Ga", 0.3328, 0.4999, 0.0532], ["Ga", 0.4974, 0.8319, 0.0555], ["Ga", 0.5001, 0.3323, 0.053], ["Ga", 0.6668, 0.6658, 0.0551], ["Ga", 0.8351, 0.0033, 0.0541], ["Ga", 0.6657, 0.1679, 0.0531], ["Ga", 0.8328, 0.4988, 0.0538], ["Ga", 0.0014, 0.8359, 0.0533], ["Ga", 0.0006, 0.3343, 0.0539], ["N", 0.0, 0.5, 0.067], ["N", 0.1667, 0.8333, 0.067], ["N", 0.0, 0.0, 0.067], ["N", 0.1667, 0.3333, 0.067], ["N", 0.3333, 0.6667, 0.067], ["N", 0.3333, 0.1667, 0.067], ["N", 0.5, 0.5, 0.067], ["N", 0.6667, 0.8333, 0.067], ["N", 0.5, 0.0, 0.067], ["N", 0.6667, 0.3333, 0.067], ["N", 0.8333, 0.6667, 0.067], ["N", 0.8333, 0.1667, 0.067], ["Ga", 0.0, 0.5, 0.1075], ["Ga", 0.1667, 0.8333, 0.1075], ["Ga", 0.0, 0.0, 0.1075], ["Ga", 0.1667, 0.3333, 0.1075], ["Ga", 0.3333, 0.6667, 0.1075], ["Ga", 0.3333, 0.1667, 0.1075], ["Ga", 0.5, 0.5, 0.1075], ["Ga", 0.6667, 0.8333, 0.1075], ["Ga", 0.5, 0.0, 0.1075], ["Ga", 0.6667, 0.3333, 0.1075], ["Ga", 0.8333, 0.6667, 0.1075], ["Ga", 0.8333, 0.1667, 0.1075], ["N", 0.1667, 0.6667, 0.1207], ["N", 0.3333, 1.0, 0.1207], ["N", 0.1667, 0.1667, 0.1207], ["N", 0.3333, 0.5, 0.1207], ["N", 0.5, 0.8333, 0.1207], ["N", 0.5, 0.3333, 0.1207], ["N", 0.6667, 0.6667, 0.1207], ["N", 0.8333, 1.0, 0.1207], ["N", 0.6667, 0.1667, 0.1207], ["N", 0.8333, 0.5, 0.1207], ["N", 0.0, 0.8333, 0.1207], ["N", 1.0, 0.3333, 0.1207], ["Ga", 0.1667, 0.6667, 0.1612], ["Ga", 0.3333, 1.0, 0.1612], ["Ga", 0.1667, 0.1667, 0.1612], ["Ga", 0.3333, 0.5, 0.1612], ["Ga", 0.5, 0.8333, 0.1612], ["Ga", 0.5, 0.3333, 0.1612], ["Ga", 0.6667, 0.6667, 0.1612], ["Ga", 0.8333, 1.0, 0.1612], ["Ga", 0.6667, 0.1667, 0.1612], ["Ga", 0.8333, 0.5, 0.1612], ["Ga", 0.0, 0.8333, 0.1612], ["Ga", 1.0, 0.3333, 0.1612], ["N", 0.0, 0.5, 0.1745], ["N", 0.1667, 0.8333, 0.1745], ["N", 0.0, 0.0, 0.1745], ["N", 0.1667, 0.3333, 0.1745], ["N", 0.3333, 0.6667, 0.1745], ["N", 0.3333, 0.1667, 0.1745], ["N", 0.5, 0.5, 0.1745], ["N", 0.6667, 0.8333, 0.1745], ["N", 0.5, 0.0, 0.1745], ["N", 0.6667, 0.3333, 0.1745], ["N", 0.8333, 0.6667, 0.1745], ["N", 0.8333, 0.1667, 0.1745], ["Ga", 0.0, 0.5, 0.215], ["Ga", 0.1667, 0.8333, 0.215], ["Ga", 0.0, 0.0, 0.215], ["Ga", 0.1667, 0.3333, 0.215], ["Ga", 0.3333, 0.6667, 0.215], ["Ga", 0.3333, 0.1667, 0.215], ["Ga", 0.5, 0.5, 0.215], ["Ga", 0.6667, 0.8333, 0.215], ["Ga", 0.5, 0.0, 0.215], ["Ga", 0.6667, 0.3333, 0.215], ["Ga", 0.8333, 0.6667, 0.215], ["Ga", 0.8333, 0.1667, 0.215], ["N", 0.1667, 0.6667, 0.2282], ["N", 0.3333, 1.0, 0.2282], ["N", 0.1667, 0.1667, 0.2282], ["N", 0.3333, 0.5, 0.2282], ["N", 0.5, 0.8333, 0.2282], ["N", 0.5, 0.3333, 0.2282], ["N", 0.6667, 0.6667, 0.2282], ["N", 0.8333, 1.0, 0.2282], ["N", 0.6667, 0.1667, 0.2282], ["N", 0.8333, 0.5, 0.2282], ["N", 0.0, 0.8333, 0.2282], ["N", 1.0, 0.3333, 0.2282], ["H", 0.3333, 1.0, 0.2493], ["H", 0.1667, 0.1667, 0.2493], ["H", 0.3333, 0.5, 0.2493], ["H", 0.5, 0.8333, 0.2493], ["H", 0.6667, 0.6667, 0.2493], ["H", 0.6667, 0.1667, 0.2493], ["H", 0.8333, 0.5, 0.2493], ["H", 0.0, 0.8333, 0.2493], ["H", 1.0, 0.3333, 0.2493], ["O", 0.2796, 0.1039, 0.8314], ["Mg", 0.4095, 0.5501, 0.8574], ["Mg", 0.4435, 0.7981, 0.8235], ["O", 0.551, 0.5258, 0.9648], ["Mg", 0.9116, 0.9129, 0.7886], ["Mg", 0.1171, 0.5606, 0.8303], ["Mg", 0.1486, 0.0564, 0.7439], ["N", 0.088, 0.4258, 0.7919], ["N", 0.6294, 0.3623, 0.8796], ["O", 0.7042, 0.0666, 0.6556], ["N", 0.834, 0.226, 0.9597], ["O", 0.5057, 0.4551, 0.8397], ["Si", 0.6293, 0.1577, 0.6393], ["O", 0.0525, 0.6453, 0.8022], ["O", 0.9924, 0.7736, 0.6572], ["O", 0.7883, 0.5986, 0.6181], ["Mg", 0.3578, 0.043, 0.6761], ["N", 0.289, 0.1254, 0.7069], ["Si", 0.6089, 0.2405, 0.8115], ["O", 0.5244, 0.7479, 0.8584], ["O", 0.8115, 0.8645, 0.8578], ["Si", 0.1507, 0.4993, 0.9495], ["Mg", 0.1132, 0.848, 0.8141], ["Si", 0.3375, 0.5244, 0.633], ["O", 0.5473, 0.177, 0.6649], ["N", 0.7261, 0.3991, 0.8252], ["Mg", 0.4662, 0.6295, 0.6977], ["Mg", 0.0129, 0.3503, 0.6339], ["Mg", 0.0104, 0.6971, 0.9431], ["Si", 0.1403, 0.0828, 0.6895], ["O", 0.6586, 0.9718, 0.8345], ["N", 0.0517, 0.6052, 0.6975], ["O", 0.3717, 0.4017, 0.7091], ["O", 0.3338, 0.9949, 0.8754], ["O", 0.4083, 0.0425, 0.9288], ["O", 0.5269, 0.1353, 0.8387], ["Mg", 0.6817, 0.6892, 0.6345], ["O", 0.7741, 0.8689, 0.6631], ["O", 0.0268, 0.5303, 0.9616], ["Si", 0.7225, 0.6862, 0.7423], ["O", 0.5574, 0.8733, 0.7874], ["N", 0.3113, 0.5123, 0.6682], ["Mg", 0.8216, 0.3664, 0.8622], ["Si", 0.797, 0.3394, 0.9361], ["N", 0.1268, 0.3431, 0.96], ["N", 0.8229, 0.854, 0.7517], ["O", 0.1763, 0.0388, 0.6585], ["N", 0.8834, 0.4871, 0.9112], ["O", 0.3183, 0.8476, 0.669], ["Si", 0.1691, 0.5957, 0.7187], ["Si", 0.8303, 0.4829, 0.6314], ["O", 0.1948, 0.3813, 0.6194], ["O", 0.2607, 0.3253, 0.8054], ["Si", 0.9166, 0.4506, 0.6863], ["Si", 0.7117, 0.9546, 0.6791], ["Mg", 0.5944, 0.0939, 0.9459], ["O", 0.2968, 0.6377, 0.9595], ["Si", 0.1604, 0.8862, 0.888], ["Si", 0.6457, 0.4528, 0.8495], ["O", 0.2924, 0.1486, 0.9618], ["Si", 0.0737, 0.9037, 0.6376], ["N", 0.7924, 0.0325, 0.7081], ["Si", 0.6883, 0.0134, 0.8014], ["Si", 0.6864, 0.5382, 0.9496], ["Mg", 0.4807, 0.429, 0.7773], ["Mg", 0.3327, 0.8241, 0.9426], ["N", 0.7109, 0.3115, 0.6208], ["Si", 0.9707, 0.201, 0.9489], ["O", 0.6971, 0.9726, 0.8889], ["O", 0.0377, 0.5095, 0.8662], ["N", 0.488, 0.5291, 0.6233], ["O", 0.8475, 0.0517, 0.7952], ["Mg", 0.6158, 0.1983, 0.7039], ["O", 0.838, 0.6615, 0.9646], ["O", 0.2497, 0.3778, 0.8683], ["N", 0.1491, 0.7411, 0.9049], ["O", 0.1747, 0.8682, 0.6184], ["Si", 0.0352, 0.5343, 0.777], ["O", 0.5236, 0.0261, 0.6186], ["N", 0.1477, 0.9871, 0.9137], ["Si", 0.3602, 0.0239, 0.842], ["O", 0.1289, 0.491, 0.9151], ["O", 0.4996, 0.2606, 0.7926], ["O", 0.5777, 0.6715, 0.7306], ["N", 0.9951, 0.5229, 0.6217], ["O", 0.6629, 0.8431, 0.6159], ["O", 0.8727, 0.4667, 0.7689], ["O", 0.1183, 0.9857, 0.7827], ["Mg", 0.5139, 0.1638, 0.8955], ["O", 0.3851, 0.5493, 0.7756], ["Mg", 0.168, 0.698, 0.6422], ["O", 0.8177, 0.4831, 0.6655], ["O", 0.8152, 0.3459, 0.7118], ["O", 0.9674, 0.056, 0.9612], ["Mg", 0.752, 0.4513, 0.7376], ["O", 0.679, 0.1557, 0.7963], ["O", 0.1464, 0.4296, 0.7154], ["O", 0.1364, 0.6133, 0.7512], ["N", 0.0108, 0.9553, 0.7085], ["O", 0.6817, 0.5685, 0.7683], ["O", 0.3058, 0.5871, 0.8242], ["N", 0.3453, 0.7108, 0.7174], ["Mg", 0.0787, 0.3252, 0.8856], ["Si", 0.8045, 0.139, 0.8965], ["Si", 0.8899, 0.7721, 0.8506], ["N", 0.1836, 0.8602, 0.9605], ["O", 0.9592, 0.3432, 0.6722], ["Si", 0.0546, 0.5713, 0.8977], ["N", 0.7034, 0.6017, 0.918], ["O", 0.0008, 0.1373, 0.7435], ["O", 0.8775, 0.2294, 0.8687], ["O", 0.1213, 0.2238, 0.6855], ["Si", 0.8908, 0.9821, 0.7274], ["N", 0.3261, 0.6695, 0.6219], ["O", 0.9019, 0.1762, 0.6146], ["Si", 0.2603, 0.4708, 0.7979], ["Mg", 0.9588, 0.742, 0.6963], ["O", 0.8883, 0.7641, 0.8157], ["O", 0.5566, 0.3182, 0.7249], ["N", 0.6904, 0.3766, 0.9564], ["Si", 0.3942, 0.2762, 0.7234], ["Si", 0.7473, 0.5212, 0.8956], ["Si", 0.6766, 0.885, 0.8605], ["N", 0.7059, 0.1974, 0.9128], ["Mg", 0.8364, 0.9985, 0.6305], ["Mg", 0.9472, 0.2397, 0.7072], ["Mg", 0.8216, 0.5694, 0.7975], ["Mg", 0.3058, 0.2843, 0.8433], ["Si", 0.2358, 0.3909, 0.6919], ["O", 0.3136, 0.8803, 0.8251], ["O", 0.5401, 0.8304, 0.6798], ["Si", 0.4098, 0.8488, 0.6958], ["O", 0.5025, 0.9298, 0.9664], ["O", 0.3265, 0.2544, 0.7546], ["N", 0.0594, 0.8476, 0.8591], ["Si", 0.2545, 0.0151, 0.942], ["N", 0.952, 0.164, 0.9141], ["O", 0.4769, 0.0019, 0.7087], ["O", 0.7965, 0.6312, 0.7202], ["Mg", 0.9825, 0.0008, 0.9213], ["Mg", 0.4713, 0.7303, 0.755], ["Mg", 0.9902, 0.2234, 0.7784], ["O", 0.9869, 0.9578, 0.6185], ["Mg", 0.2905, 0.1613, 0.7923], ["Mg", 0.4977, 0.8447, 0.6347], ["N", 0.7881, 0.6054, 0.8629]]}, "structure_after_r2scan": {"lattice_angstrom": [[9.567, 5.524, 0.0], [-9.567, 5.524, 0.0], [0.0, 0.0, 48.325]], "sites_fractional": [["Ga", 0.0036, 0.5046, 0.5826], ["Ga", 0.1685, 0.8335, 0.5797], ["Ga", 0.9979, 0.9909, 0.5799], ["Ga", 0.1713, 0.3394, 0.5811], ["Ga", 0.3315, 0.6644, 0.5832], ["Ga", 0.3371, 0.1689, 0.5747], ["Ga", 0.4989, 0.503, 0.5852], ["Ga", 0.6629, 0.8299, 0.5784], ["Ga", 0.5063, 0.0022, 0.5796], ["Ga", 0.6733, 0.3244, 0.5825], ["Ga", 0.8282, 0.6532, 0.5802], ["Ga", 0.8442, 0.1686, 0.5796], ["N", 0.1689, 0.669, 0.5675], ["N", 0.3374, 0.0016, 0.5671], ["N", 0.1657, 0.1645, 0.5689], ["N", 0.3367, 0.5012, 0.567], ["N", 0.4962, 0.8321, 0.567], ["N", 0.5069, 0.3353, 0.5695], ["N", 0.6671, 0.6629, 0.5676], ["N", 0.8361, 0.996, 0.5665], ["N", 0.6729, 0.163, 0.5666], ["N", 0.8327, 0.4924, 0.5668], ["N", 0.9974, 0.8249, 0.5673], ["N", 0.0069, 0.3399, 0.567], ["Ga", 0.167, 0.6657, 0.5275], ["Ga", 0.334, 0.9987, 0.5261], ["Ga", 0.1649, 0.1672, 0.5267], ["Ga", 0.3345, 0.5012, 0.5275], ["Ga", 0.4983, 0.8322, 0.527], ["Ga", 0.5039, 0.3372, 0.5276], ["Ga", 0.6664, 0.6655, 0.5274], ["Ga", 0.8332, 0.9996, 0.5266], ["Ga", 0.6679, 0.1668, 0.5267], ["Ga", 0.834, 0.4989, 0.5271], ["Ga", 0.9988, 0.8312, 0.5269], ["Ga", 0.0013, 0.3355, 0.5272], ["N", 0.0, 0.5, 0.5136], ["N", 0.1667, 0.8333, 0.5136], ["N", 0.0, 0.0, 0.5136], ["N", 0.1667, 0.3333, 0.5136], ["N", 0.3333, 0.6667, 0.5136], ["N", 0.3333, 0.1667, 0.5136], ["N", 0.5, 0.5, 0.5136], ["N", 0.6667, 0.8333, 0.5136], ["N", 0.5, 0.0, 0.5136], ["N", 0.6667, 0.3333, 0.5136], ["N", 0.8333, 0.6667, 0.5136], ["N", 0.8333, 0.1667, 0.5136], ["Ga", 0.0, 0.5, 0.4731], ["Ga", 0.1667, 0.8333, 0.4731], ["Ga", 0.0, 0.0, 0.4731], ["Ga", 0.1667, 0.3333, 0.4731], ["Ga", 0.3333, 0.6667, 0.4731], ["Ga", 0.3333, 0.1667, 0.4731], ["Ga", 0.5, 0.5, 0.4731], ["Ga", 0.6667, 0.8333, 0.4731], ["Ga", 0.5, 0.0, 0.4731], ["Ga", 0.6667, 0.3333, 0.4731], ["Ga", 0.8333, 0.6667, 0.4731], ["Ga", 0.8333, 0.1667, 0.4731], ["N", 0.1667, 0.6667, 0.4599], ["N", 0.3333, 1.0, 0.4599], ["N", 0.1667, 0.1667, 0.4599], ["N", 0.3333, 0.5, 0.4599], ["N", 0.5, 0.8333, 0.4599], ["N", 0.5, 0.3333, 0.4599], ["N", 0.6667, 0.6667, 0.4599], ["N", 0.8333, 1.0, 0.4599], ["N", 0.6667, 0.1667, 0.4599], ["N", 0.8333, 0.5, 0.4599], ["N", 0.0, 0.8333, 0.4599], ["N", 1.0, 0.3333, 0.4599], ["Ga", 0.1667, 0.6667, 0.4194], ["Ga", 0.3333, 1.0, 0.4194], ["Ga", 0.1667, 0.1667, 0.4194], ["Ga", 0.3333, 0.5, 0.4194], ["Ga", 0.5, 0.8333, 0.4194], ["Ga", 0.5, 0.3333, 0.4194], ["Ga", 0.6667, 0.6667, 0.4194], ["Ga", 0.8333, 1.0, 0.4194], ["Ga", 0.6667, 0.1667, 0.4194], ["Ga", 0.8333, 0.5, 0.4194], ["Ga", 0.0, 0.8333, 0.4194], ["Ga", 1.0, 0.3333, 0.4194], ["N", 0.0, 0.5, 0.4061], ["N", 0.1667, 0.8333, 0.4061], ["N", 0.0, 0.0, 0.4061], ["N", 0.1667, 0.3333, 0.4061], ["N", 0.3333, 0.6667, 0.4061], ["N", 0.3333, 0.1667, 0.4061], ["N", 0.5, 0.5, 0.4061], ["N", 0.6667, 0.8333, 0.4061], ["N", 0.5, 0.0, 0.4061], ["N", 0.6667, 0.3333, 0.4061], ["N", 0.8333, 0.6667, 0.4061], ["N", 0.8333, 0.1667, 0.4061], ["Ga", 0.0, 0.5, 0.3656], ["Ga", 0.1667, 0.8333, 0.3656], ["Ga", 0.0, 0.0, 0.3656], ["Ga", 0.1667, 0.3333, 0.3656], ["Ga", 0.3333, 0.6667, 0.3656], ["Ga", 0.3333, 0.1667, 0.3656], ["Ga", 0.5, 0.5, 0.3656], ["Ga", 0.6667, 0.8333, 0.3656], ["Ga", 0.5, 0.0, 0.3656], ["Ga", 0.6667, 0.3333, 0.3656], ["Ga", 0.8333, 0.6667, 0.3656], ["Ga", 0.8333, 0.1667, 0.3656], ["N", 0.1667, 0.6667, 0.3524], ["N", 0.3333, 1.0, 0.3524], ["N", 0.1667, 0.1667, 0.3524], ["N", 0.3333, 0.5, 0.3524], ["N", 0.5, 0.8333, 0.3524], ["N", 0.5, 0.3333, 0.3524], ["N", 0.6667, 0.6667, 0.3524], ["N", 0.8333, 1.0, 0.3524], ["N", 0.6667, 0.1667, 0.3524], ["N", 0.8333, 0.5, 0.3524], ["N", 0.0, 0.8333, 0.3524], ["N", 1.0, 0.3333, 0.3524], ["H", 0.3333, 1.0, 0.3313], ["H", 0.1667, 0.1667, 0.3313], ["H", 0.3333, 0.5, 0.3313], ["H", 0.5, 0.8333, 0.3313], ["H", 0.6667, 0.6667, 0.3313], ["H", 0.6667, 0.1667, 0.3313], ["H", 0.8333, 0.5, 0.3313], ["H", 0.0, 0.8333, 0.3313], ["H", 1.0, 0.3333, 0.3313], ["Ga", 0.9997, 0.5039, 0.0009], ["Ga", 0.1694, 0.8405, 0.9985], ["Ga", 0.9958, 0.0078, 0.9986], ["Ga", 0.1625, 0.332, 0.9988], ["Ga", 0.3285, 0.6623, 0.9994], ["Ga", 0.3287, 0.164, 0.9985], ["Ga", 0.5011, 0.4997, 0.0003], ["Ga", 0.6631, 0.835, 0.0068], ["Ga", 0.493, 0.9866, 0.0012], ["Ga", 0.6647, 0.3361, 0.9963], ["Ga", 0.8359, 0.6701, 0.0018], ["Ga", 0.8289, 0.1812, 0.999], ["N", 0.1671, 0.6709, 0.0132], ["N", 0.3349, 0.0022, 0.0136], ["N", 0.1636, 0.1681, 0.0128], ["N", 0.3319, 0.4977, 0.0122], ["N", 0.492, 0.8216, 0.0158], ["N", 0.4976, 0.3303, 0.0122], ["N", 0.6684, 0.6701, 0.0144], ["N", 0.8284, 0.0079, 0.0126], ["N", 0.6577, 0.166, 0.012], ["N", 0.8312, 0.499, 0.0135], ["N", 0.0001, 0.8423, 0.0124], ["N", 0.999, 0.3373, 0.0141], ["Ga", 0.1668, 0.6677, 0.0534], ["Ga", 0.3332, 0.0006, 0.0535], ["Ga", 0.1669, 0.1674, 0.0532], ["Ga", 0.3328, 0.4995, 0.0531], ["Ga", 0.4974, 0.8316, 0.0554], ["Ga", 0.4999, 0.3317, 0.0528], ["Ga", 0.6668, 0.6657, 0.0547], ["Ga", 0.8348, 0.0031, 0.0539], ["Ga", 0.6655, 0.1676, 0.0529], ["Ga", 0.8328, 0.4986, 0.0536], ["Ga", 0.001, 0.8354, 0.0531], ["Ga", 0.0003, 0.3342, 0.0538], ["N", 0.0, 0.5, 0.067], ["N", 0.1667, 0.8333, 0.067], ["N", 0.0, 0.0, 0.067], ["N", 0.1667, 0.3333, 0.067], ["N", 0.3333, 0.6667, 0.067], ["N", 0.3333, 0.1667, 0.067], ["N", 0.5, 0.5, 0.067], ["N", 0.6667, 0.8333, 0.067], ["N", 0.5, 0.0, 0.067], ["N", 0.6667, 0.3333, 0.067], ["N", 0.8333, 0.6667, 0.067], ["N", 0.8333, 0.1667, 0.067], ["Ga", 0.0, 0.5, 0.1075], ["Ga", 0.1667, 0.8333, 0.1075], ["Ga", 0.0, 0.0, 0.1075], ["Ga", 0.1667, 0.3333, 0.1075], ["Ga", 0.3333, 0.6667, 0.1075], ["Ga", 0.3333, 0.1667, 0.1075], ["Ga", 0.5, 0.5, 0.1075], ["Ga", 0.6667, 0.8333, 0.1075], ["Ga", 0.5, 0.0, 0.1075], ["Ga", 0.6667, 0.3333, 0.1075], ["Ga", 0.8333, 0.6667, 0.1075], ["Ga", 0.8333, 0.1667, 0.1075], ["N", 0.1667, 0.6667, 0.1207], ["N", 0.3333, 1.0, 0.1207], ["N", 0.1667, 0.1667, 0.1207], ["N", 0.3333, 0.5, 0.1207], ["N", 0.5, 0.8333, 0.1207], ["N", 0.5, 0.3333, 0.1207], ["N", 0.6667, 0.6667, 0.1207], ["N", 0.8333, 1.0, 0.1207], ["N", 0.6667, 0.1667, 0.1207], ["N", 0.8333, 0.5, 0.1207], ["N", 0.0, 0.8333, 0.1207], ["N", 1.0, 0.3333, 0.1207], ["Ga", 0.1667, 0.6667, 0.1612], ["Ga", 0.3333, 1.0, 0.1612], ["Ga", 0.1667, 0.1667, 0.1612], ["Ga", 0.3333, 0.5, 0.1612], ["Ga", 0.5, 0.8333, 0.1612], ["Ga", 0.5, 0.3333, 0.1612], ["Ga", 0.6667, 0.6667, 0.1612], ["Ga", 0.8333, 1.0, 0.1612], ["Ga", 0.6667, 0.1667, 0.1612], ["Ga", 0.8333, 0.5, 0.1612], ["Ga", 0.0, 0.8333, 0.1612], ["Ga", 1.0, 0.3333, 0.1612], ["N", 0.0, 0.5, 0.1745], ["N", 0.1667, 0.8333, 0.1745], ["N", 0.0, 0.0, 0.1745], ["N", 0.1667, 0.3333, 0.1745], ["N", 0.3333, 0.6667, 0.1745], ["N", 0.3333, 0.1667, 0.1745], ["N", 0.5, 0.5, 0.1745], ["N", 0.6667, 0.8333, 0.1745], ["N", 0.5, 0.0, 0.1745], ["N", 0.6667, 0.3333, 0.1745], ["N", 0.8333, 0.6667, 0.1745], ["N", 0.8333, 0.1667, 0.1745], ["Ga", 0.0, 0.5, 0.215], ["Ga", 0.1667, 0.8333, 0.215], ["Ga", 0.0, 0.0, 0.215], ["Ga", 0.1667, 0.3333, 0.215], ["Ga", 0.3333, 0.6667, 0.215], ["Ga", 0.3333, 0.1667, 0.215], ["Ga", 0.5, 0.5, 0.215], ["Ga", 0.6667, 0.8333, 0.215], ["Ga", 0.5, 0.0, 0.215], ["Ga", 0.6667, 0.3333, 0.215], ["Ga", 0.8333, 0.6667, 0.215], ["Ga", 0.8333, 0.1667, 0.215], ["N", 0.1667, 0.6667, 0.2282], ["N", 0.3333, 1.0, 0.2282], ["N", 0.1667, 0.1667, 0.2282], ["N", 0.3333, 0.5, 0.2282], ["N", 0.5, 0.8333, 0.2282], ["N", 0.5, 0.3333, 0.2282], ["N", 0.6667, 0.6667, 0.2282], ["N", 0.8333, 1.0, 0.2282], ["N", 0.6667, 0.1667, 0.2282], ["N", 0.8333, 0.5, 0.2282], ["N", 0.0, 0.8333, 0.2282], ["N", 1.0, 0.3333, 0.2282], ["H", 0.3333, 1.0, 0.2493], ["H", 0.1667, 0.1667, 0.2493], ["H", 0.3333, 0.5, 0.2493], ["H", 0.5, 0.8333, 0.2493], ["H", 0.6667, 0.6667, 0.2493], ["H", 0.6667, 0.1667, 0.2493], ["H", 0.8333, 0.5, 0.2493], ["H", 0.0, 0.8333, 0.2493], ["H", 1.0, 0.3333, 0.2493], ["O", 0.2751, 0.0831, 0.8309], ["Mg", 0.4091, 0.5319, 0.8576], ["Mg", 0.4431, 0.7804, 0.8236], ["O", 0.5507, 0.5181, 0.9646], ["Mg", 0.9081, 0.893, 0.788], ["Mg", 0.1174, 0.5451, 0.8301], ["Mg", 0.1448, 0.0352, 0.7434], ["N", 0.0864, 0.4096, 0.7918], ["N", 0.6245, 0.3468, 0.8795], ["O", 0.6997, 0.0532, 0.6558], ["N", 0.8307, 0.215, 0.9592], ["O", 0.5002, 0.4344, 0.8388], ["Si", 0.6291, 0.1506, 0.6396], ["O", 0.0491, 0.6268, 0.8021], ["O", 0.0049, 0.7631, 0.6564], ["O", 0.7873, 0.5933, 0.6184], ["Mg", 0.3584, 0.0312, 0.6766], ["N", 0.2855, 0.1111, 0.7067], ["Si", 0.6051, 0.2205, 0.8111], ["O", 0.5225, 0.7307, 0.8591], ["O", 0.8095, 0.8475, 0.8572], ["Si", 0.1479, 0.4888, 0.9495], ["Mg", 0.1106, 0.8299, 0.8134], ["Si", 0.3351, 0.5165, 0.6332], ["O", 0.5479, 0.1675, 0.6656], ["N", 0.7215, 0.3792, 0.825], ["Mg", 0.4633, 0.6139, 0.6978], ["Mg", 0.0124, 0.3439, 0.634], ["Mg", 0.008, 0.6881, 0.9422], ["Si", 0.1371, 0.0694, 0.6892], ["O", 0.6568, 0.9539, 0.8344], ["N", 0.0518, 0.5926, 0.6974], ["O", 0.367, 0.3864, 0.7093], ["O", 0.3302, 0.9771, 0.8752], ["O", 0.4071, 0.0303, 0.9288], ["O", 0.5228, 0.1169, 0.8385], ["Mg", 0.6777, 0.6822, 0.6348], ["O", 0.7721, 0.8574, 0.663], ["O", 0.0259, 0.522, 0.9616], ["Si", 0.7223, 0.6706, 0.7416], ["O", 0.5578, 0.8529, 0.7875], ["N", 0.3087, 0.4987, 0.6682], ["Mg", 0.8179, 0.35, 0.8616], ["Si", 0.7923, 0.327, 0.9354], ["N", 0.1241, 0.3327, 0.96], ["N", 0.8209, 0.838, 0.751], ["O", 0.1761, 0.0311, 0.658], ["N", 0.8802, 0.4734, 0.9111], ["O", 0.32, 0.8369, 0.6691], ["Si", 0.1677, 0.5818, 0.7189], ["Si", 0.8289, 0.4767, 0.6317], ["O", 0.193, 0.3744, 0.6191], ["O", 0.2391, 0.2957, 0.8054], ["Si", 0.915, 0.439, 0.6864], ["Si", 0.7095, 0.9423, 0.6794], ["Mg", 0.5949, 0.0758, 0.9449], ["O", 0.2939, 0.6272, 0.9596], ["Si", 0.1574, 0.8708, 0.8878], ["Si", 0.6406, 0.4336, 0.849], ["O", 0.2897, 0.1381, 0.9614], ["Si", 0.0763, 0.8969, 0.6372], ["N", 0.7917, 0.0208, 0.7083], ["Si", 0.6879, 0.9952, 0.8012], ["Si", 0.6848, 0.5287, 0.9491], ["Mg", 0.4849, 0.4102, 0.7753], ["Mg", 0.3269, 0.8107, 0.9421], ["N", 0.7077, 0.3058, 0.6211], ["Si", 0.9685, 0.1906, 0.9487], ["O", 0.6988, 0.9587, 0.8886], ["O", 0.0376, 0.4948, 0.8663], ["N", 0.4864, 0.5239, 0.6231], ["O", 0.8479, 0.0347, 0.7956], ["Mg", 0.6142, 0.1855, 0.7046], ["O", 0.8365, 0.6536, 0.964], ["O", 0.2475, 0.3598, 0.8684], ["N", 0.1481, 0.7273, 0.9052], ["O", 0.1803, 0.8692, 0.6175], ["Si", 0.0323, 0.5155, 0.7768], ["O", 0.523, 0.0209, 0.6186], ["N", 0.1463, 0.9735, 0.9134], ["Si", 0.3564, 0.0044, 0.8418], ["O", 0.1262, 0.4784, 0.9153], ["O", 0.4963, 0.2412, 0.7922], ["O", 0.5747, 0.6513, 0.7305], ["N", 0.9927, 0.5156, 0.6217], ["O", 0.6597, 0.8374, 0.616], ["O", 0.8704, 0.4488, 0.7687], ["O", 0.1159, 0.9658, 0.7823], ["Mg", 0.5094, 0.1485, 0.8949], ["O", 0.3845, 0.5253, 0.7762], ["Mg", 0.1612, 0.6901, 0.6435], ["O", 0.8189, 0.4765, 0.6658], ["O", 0.813, 0.3339, 0.7117], ["O", 0.9651, 0.0458, 0.9613], ["Mg", 0.7511, 0.4383, 0.7376], ["O", 0.673, 0.1342, 0.796], ["O", 0.1437, 0.4158, 0.7152], ["O", 0.1342, 0.5981, 0.7514], ["N", 0.0068, 0.9392, 0.7075], ["O", 0.6845, 0.5527, 0.7675], ["O", 0.3053, 0.5676, 0.8242], ["N", 0.3439, 0.6963, 0.7178], ["Mg", 0.0771, 0.3146, 0.885], ["Si", 0.8032, 0.1256, 0.896], ["Si", 0.8869, 0.7544, 0.8502], ["N", 0.1815, 0.8504, 0.9604], ["O", 0.9555, 0.3308, 0.672], ["Si", 0.0515, 0.5573, 0.8977], ["N", 0.7009, 0.5887, 0.9173], ["O", 0.0014, 0.1197, 0.7438], ["O", 0.8761, 0.2149, 0.8681], ["O", 0.1172, 0.2097, 0.6855], ["Si", 0.889, 0.9675, 0.7272], ["N", 0.323, 0.6619, 0.6222], ["O", 0.8986, 0.169, 0.6149], ["Si", 0.2566, 0.4504, 0.798], ["Mg", 0.9578, 0.7279, 0.6955], ["O", 0.886, 0.7456, 0.8154], ["O", 0.5522, 0.3041, 0.7254], ["N", 0.6893, 0.3681, 0.9562], ["Si", 0.3893, 0.2609, 0.7234], ["Si", 0.7425, 0.5061, 0.8949], ["Si", 0.6752, 0.868, 0.8605], ["N", 0.704, 0.1842, 0.9121], ["Mg", 0.8339, 0.9911, 0.631], ["Mg", 0.9455, 0.2277, 0.7076], ["Mg", 0.8209, 0.5509, 0.7974], ["Mg", 0.298, 0.2631, 0.843], ["Si", 0.2323, 0.3765, 0.6918], ["O", 0.3111, 0.86, 0.8253], ["O", 0.5387, 0.8174, 0.6802], ["Si", 0.4088, 0.8353, 0.6963], ["O", 0.4987, 0.9174, 0.9667], ["O", 0.3228, 0.2378, 0.7547], ["N", 0.056, 0.8301, 0.8591], ["Si", 0.2535, 0.0047, 0.9417], ["N", 0.9506, 0.1535, 0.9141], ["O", 0.4754, 0.9889, 0.709], ["O", 0.7957, 0.6164, 0.7193], ["Mg", 0.9847, 0.9925, 0.9213], ["Mg", 0.4703, 0.7097, 0.7555], ["Mg", 0.0065, 0.2042, 0.7803], ["O", 0.983, 0.9466, 0.6187], ["Mg", 0.2872, 0.1427, 0.7917], ["Mg", 0.4935, 0.8386, 0.6356], ["N", 0.7835, 0.5874, 0.8622]]}, "definitions": "The barrier for holes is the channel's valence edge less the insulator's, and that for electrons is the insulator's conduction edge less the channel's. By our own rule, the glass's valence edge passes over one filled level for every 20 anions, which in oxides usually puts it 0.2 to 0.7 eV under the highest, and with nitrogen can put it further. Its conduction edge passes over up to as many empty levels that are spread over fewer than ten atoms.", "run_times": ["r²SCAN and HSE06 on the channel's crystal (4 atoms): 11 s on 16 vCPUs (Intel Xeon).", "melt, quench and vibrations of the glass with PET-MAD, 6 runs (129 atoms): 1,989 to 4,084 s each on 4 vCPUs (AMD EPYC).", "r²SCAN relaxation of the glass in the DFT code, 6 runs (129 atoms): 101 to 520 s each on 16 vCPUs (AMD EPYC, Intel Xeon).", "levels of the glass in the DFT code, once with HSE06 and twice with dielectric-dependent PBE0, 6 runs (129 atoms): 189 to 385 s each on 16 vCPUs (AMD EPYC, Intel Xeon).", "melt and quench of the insulator on the channel with PET-MAD, 10 runs (314 atoms): 998 to 2,123 s each on 16 vCPUs (AMD EPYC, Intel Xeon).", "r²SCAN relaxation of the stack in the DFT code, 10 runs (404 atoms): 343 to 2,618 s each on 16 vCPUs (AMD EPYC, Intel Xeon)."]}